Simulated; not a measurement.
{"formula": "NiPt3", "space_group": "Pmmm", "property": "Bader charges", "method": {"name": "r²SCAN, with Bader's analysis of the density", "program": "our DFT code", "known_error": "In our tests on over 100 crystals, our DFT code's and VASP's mean charges of an element differed by 0.01 e in the median, and by about 0.3 e at most, in perchlorates, where our DFT code's match a calculation with all the electrons."}, "notes": ["Sites are numbered by element in the order of the structure's list, and are given only where an element's atoms differ by 0.05 e or more.", "A Bader charge is not an oxidation state: in a salt it's usually smaller, and in an alloy it also counts how the atoms share the space.", "Our own script averages the atoms' charges, and gives any maximum of the density on a bond between two like atoms of a non-metal or metalloid to those atoms.", "Electrons between the atoms, as in an electride, count as an atom's unless the density has a maximum there.", "The values leave out spin–orbit coupling.", "The remaining notes are on the crystal's structure and ground state.", "r²SCAN can give a metal moments that are too large, or that the real one lacks, and can choose the wrong order."], "values": {"mean_charges_e": {"Ni": 0.49, "Pt": -0.16}, "charges_of_unlike_sites_e": {"Pt1": -0.08, "Pt2": -0.21}, "mean_basin_volumes_Å3": {"Ni": 10.1, "Pt": 15.7}}, "structure": {"cell": {"a": 2.739, "b": 3.799, "c": 5.514}, "sites": [["Ni", "1a", 0, 0, 0], ["Pt", "1c", 0, 0, 0.5], ["Pt", "2t", 0.5, 0.5, 0.239]], "relaxed_in": "r²SCAN", "starting_structure": "a calculated one from the Alexandria database"}, "ground_state": {"method": "r²SCAN", "program": "our DFT code", "energy_above_hull_meV_per_atom": 47, "magnetic_order": "ferromagnetic"}, "notes_on_the_results": {"notes": ["The remaining notes are on the crystal's structure and ground state.", "Another structure of this formula, one built by analogy with a form of CoPt₃, in space group R-3m, lies 43 meV per atom below the crystal."]}, "run_times": {"this_property": ["Our DFT code, r²SCAN single point with Bader charges (4 atoms, 3,456 k-points, spin-polarised): 69 s on 16 vCPUs (AMD EPYC)."]}}